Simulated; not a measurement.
{"formula": "KNbO3", "space_group": "Amm2", "property": "electronic permittivity and Born charges", "method": {"name": "HSE06 perturbation theory, with the ions held, on the structure from r²SCAN", "program": "dft", "known_error": "In our tests of HSE06 on 19 crystals without moments, the electronic permittivity was typically 2% from the measured one, and at worst 35% too low."}, "notes": ["The indices and the reflectance, at normal incidence, hold well below the gap and above the vibrations, and the polarisability is by Clausius and Mossotti's relation. A single permittivity is a mean over directions, and the single index and the reflectance follow from the mean electronic permittivity. The principal indices are listed lowest first, and the birefringence is their spread.", "Tensors have x along a and y in the plane of a and b, and a Born tensor is that of the atom at its site's listed position, with a row for each direction of the field. An element's sites are numbered in the structure's order.", "The structure's stability wasn't tested in HSE06.", "The remaining notes are on the crystal's structure and ground state.", "The gap in r²SCAN is typically 20 to 30% too narrow, by our tests."], "structure": {"cell": {"a": 3.966, "b": 5.716, "c": 5.742}, "sites": [["K", "2a", 0, 0, 0], ["Nb", "2b", 0.5, 0, 0.4854], ["O", "2a", 0, 0, 0.5226], ["O", "4e", 0.5, 0.2463, 0.2703]], "relaxed_in": "r²SCAN", "starting_structure": "a measured one from the Crystallography Open Database"}, "values": {"electronic_permittivity": 4.54, "refractive_index": 2.13, "principal_refractive_indices": [2.054, 2.134, 2.202], "birefringence": 0.148, "reflectance_below_the_gap": 0.13, "electronic_polarisability_Å3_per_formula_unit": 8.41, "electronic_permittivity_tensor": [[4.85, 0, 0], [0, 4.55, 0], [0, 0, 4.22]], "born_charges_e": [{"site": "K", "mean": 1.16, "tensor": [[1.14, 0, 0], [0, 1.18, 0], [0, 0, 1.16]]}, {"site": "Nb", "mean": 7.67, "tensor": [[8.51, 0, 0], [0, 7.74, 0], [0, 0, 6.76]]}, {"site": "O1", "mean": -3.17, "tensor": [[-6.56, 0, 0], [0, -1.45, 0], [0, 0, -1.5]]}, {"site": "O2", "mean": -2.83, "tensor": [[-1.54, 0, 0], [0, -3.73, 2.16], [0, 1.95, -3.21]]}]}, "measured": ["The measured refractive index is 2.28, for light of 846 nm polarised along a, the higher of two indices (quoted by Ludlow et al., arXiv:physics/0102032, 2001). In this crystal's measurements the axes have been renamed where needed, so that they should be the calculated cell's. The papers may name them otherwise.", "The measured refractive index is 2.13, for light of 846 nm polarised along c, the lower of two indices (quoted by Ludlow et al., arXiv:physics/0102032, 2001). In this crystal's measurements the axes have been renamed where needed, so that they should be the calculated cell's. The papers may name them otherwise.", "An index that is measured with visible or near-infrared light lies above its long-wavelength limit, and the more so the nearer the light is to the gap.", "Measured: electronic permittivity 4.69.", "Measured: electronic permittivity 4.5 (single crystal, at 1060 nm, square of refractive index at 1.06 um).", "Measured: refractive index 2.33 (at 633 nm).", "Measured: refractive index 2.3.", "Measured: refractive index 2.21 (single crystal).", "Measured: size of the birefringence 0.1789 (orthorhombic, single crystal, at 532 nm)."], "ground_state": {"method": "r²SCAN", "program": "dft", "energy_above_hull_meV_per_atom": 0, "magnetic_order": "none"}, "run_times": {"this_property": ["HSE06 single point (5 atoms, 36 k-points): 6 s on 16 vCPUs (AMD EPYC).", "HSE06 DFPT permittivity and Born charges with their ground state (5 atoms, 36 k-points, further k-points of its own for the field's response): 21 s on 16 vCPUs (AMD EPYC).", "Together these used 7.2 vCPU-minutes."]}}